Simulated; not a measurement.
{"formula": "Y4P2SeS", "space_group": "P2/m", "property": "orbital make-up of the electronic states", "method": {"name": "r²SCAN, with Löwdin's projections of the states", "program": "our DFT code", "known_error": "In our tests on 61 crystals, our DFT code and VASP agreed within 0.05 eV on a centre and 1 point on a share nine times in ten, but another choice of orbitals often changes a share by 10 to 60% of itself, and typically moves a centre by 0.1 eV, or by 0.3 for an early metal's d and 0.7 for a metal's p."}, "notes": ["Our DFT code projects the states on free atoms' orbitals, made orthogonal by Löwdin's method, and our own script averages over energy, so counts and shares are approximate.", "A shell's centre is the mean energy of the middle 80% of its filled states, over all its element's atoms, and its marks are the means around their 10% and 90% points. Its count includes its share of the bonds, so a formally empty shell has one too.", "Energies are from the Fermi level, and states are counted down to −17 eV. A shell may have gaps between its marks, so its centre is a mean and needn't be a level. Weight in a distant band can pull a mark far out, and the centre too.", "Densities of states are of both spins, and are converged to about 5%, except beside narrow peaks and in dips. Those at the Fermi level are averaged over about 0.1 eV, so beside a steep edge they take in its tail.", "The rest of the states lies in shells that aren't named, such as most elements' outer s, or in no orbital, as between the atoms. Most metals' empty p shells aren't projected on, so their neighbours' counts and shares take in part of that weight.", "The d shell of Y is wide enough to take in part of the neighbours' states, so its weight in the filled states and at the Fermi level can be too high.", "These states are calculated without spin–orbit coupling, which would split Se 4p."], "structure": {"cell": {"a": 6.926, "b": 3.994, "c": 6.976, "beta": 109.33}, "sites": [["Y", "2m", 0.2599, 0, 0.7667], ["Y", "2n", 0.2494, 0.5, 0.2366], ["P", "1a", 0, 0, 0], ["P", "1e", 0.5, 0.5, 0], ["Se", "1f", 0, 0.5, 0.5], ["S", "1g", 0.5, 0, 0.5]], "relaxed_in": "r²SCAN", "starting_structure": "a calculated one from the Alexandria database"}, "values": {"filled_shells": {"Y 4d": {"electrons_per_atom": 2.0, "centre_eV": null, "lower_mark_eV": null, "upper_mark_eV": -0.5}, "P 3p": {"electrons_per_atom": 4.0, "centre_eV": -3.39, "lower_mark_eV": -4.6, "upper_mark_eV": -2.7}, "Se 4p": {"electrons_per_atom": 4.7, "centre_eV": -4.86, "lower_mark_eV": -5.9, "upper_mark_eV": -3.5}, "S 3p": {"electrons_per_atom": 4.8, "centre_eV": -5.03, "lower_mark_eV": -5.9, "upper_mark_eV": -3.8}}, "states_at_the_fermi_level_per_eV_per_atom": 0.33, "mean_states_per_eV_per_atom_in_ranges_from_the_fermi_level": {"−1.5 to 0 eV": 0.17, "−0.3 to 0 eV": 0.31, "0 to 0.3 eV": 0.31, "0 to 1.5 eV": 0.46}, "shares_at_the_fermi_level_percent": {"Y 4d": 83, "P 3p": 5, "Se 4p": 3, "S 3p": 3, "the rest": 6}, "states_at_the_fermi_level_per_eV_per_atom_of_its_element": {"Y 4d": 0.55, "P 3p": 0.071, "Se 4p": 0.08, "S 3p": 0.071}}, "ground_state": {"method": "r²SCAN", "program": "our DFT code", "energy_above_hull_meV_per_atom": 6, "magnetic_order": "none"}, "notes_on_the_results": {"notes": ["Part of Y 4d lies far down, among the s bands, which pull its lower mark down to −10.1 eV, and can pull its centre too, which comes out at −3.89 eV, so neither is given as a value.", "Within 1.5 eV of the Fermi level the density of states, per eV and atom and averaged over about 0.1 eV, is highest (0.72) at the upper end of that range. Within 1.5 eV of the Fermi level it is lowest (0.022) at the lower end of that range."]}, "run_times": {"this_property": ["Our DFT code, r²SCAN single point with density of states (8 atoms, 324 k-points, 1,700-point k-mesh for the density of states): 25 s on 16 vCPUs (AMD EPYC)."]}}